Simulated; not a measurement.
{"formula": "CrGeTe4", "space_group": "Imma", "property": "plasma frequency and Fermi velocity", "method": {"name": "r²SCAN+rVV10", "program": "The DFT code and BoltzTraP2 26.3.1", "known_error": "In our tests on 28 metals, its plasma frequencies missed the measured ones by 13% in the median and were mostly too high, most of all in the magnets Fe and FeSn, at 1.7 and 2.6 times the measured."}, "notes": ["BoltzTraP2 interpolated the bands from 677 irreducible k-points. The sums over the Fermi surface are at 300 K, without spin–orbit coupling. The plasma frequency is Drude's, unscreened. All electrons are taken to have one mean free path λ, which isn't calculated. Correlations that make electrons heavier are left out.", "These are the figures of the magnetic order that is given, and can change much with that order.", "The remaining notes are on the crystal's structure and ground state.", "r²SCAN+rVV10 can give a metal moments that are too large, or that the real one lacks, and can choose the wrong order."], "caution": "The crystal's structure or ground state is in some doubt; see the notes after the results.", "structure": {"cell": {"a": 7.597, "b": 7.798, "c": 11.232}, "sites": [["Cr", "4c", 0.25, 0.25, 0.25], ["Ge", "4a", 0, 0, 0], ["Te", "8h", 0, 0.0049, 0.2481], ["Te", "8i", 0.2318, 0.25, 0.4888]], "relaxed_in": "r²SCAN+rVV10", "starting_structure": "a calculated one from the Alexandria database"}, "values": {"plasma_frequency_eV": 2.73, "rms_fermi_velocity_1e5_m_per_s": 3.79, "resistivity_times_mean_free_path_1e-16_ohm_m2": 27.9, "lowest_plasma_frequency_eV": 2.43, "highest_plasma_frequency_eV": 3.23, "resistivity_times_mean_free_path_along_best_axis_1e-16_ohm_m2": 21.3, "resistivity_times_mean_free_path_along_worst_axis_1e-16_ohm_m2": 33.4, "spin_polarisation_of_current_percent": 16}, "ground_state": {"method": "r²SCAN+rVV10", "program": "dft", "energy_above_hull_meV_per_atom": 106, "magnetic_order": "ferromagnetic", "kind_of_order_is_decided_in_this_method": false}, "notes_on_the_results": {"notes": ["The plasma frequency is 3.23 eV along a, 2.43 along b and 2.43 along c, with a root mean square of 2.73.", "The resistivity times λ is 21.3 × 10⁻¹⁶ Ω m² along a, 32.8 along b and 33.4 along c, with a harmonic mean of 27.9.", "The mean plasma frequency is 2.07 eV for the majority spin and 1.77 eV for the minority spin, which add in squares. In these sums the two spins have 0.31 and 0.24 states per eV and atom, with root-mean-square velocities of 3.86 and 3.70 × 10⁵ m/s. With one relaxation time, the current's spin polarisation is 16%, in favour of the majority spin.", "The remaining notes are on the crystal's structure and ground state.", "The magnetic order is undecided, since the lowest states are too close to rank with confidence."]}, "run_times": {"this_property": ["r²SCAN+rVV10 single point with band energies, 7 runs (12 atoms, 320 k-points, spin-polarised): from 47 s (bands at 46 k-points) to 2.6 min (bands at 677 k-points) on 16 vCPUs (Intel Xeon), summing to 14 min.", "BoltzTraP2, band interpolation and Boltzmann transport, 4 runs (12 atoms): from 5 s (13 bands, 46 irreducible k-points) to 19 s (14 bands, 280 irreducible k-points) on 4 vCPUs (AMD EPYC), summing to 38 s.", "Together these used 3.7 vCPU-hours."]}}